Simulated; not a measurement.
{"formula": "CuPO4", "space_group": "Cc", "property": "orbital make-up of the electronic states", "method": {"name": "r²SCAN+rVV10, with Löwdin's projections of the states", "program": "our DFT code", "known_error": "In our tests on 61 crystals, our DFT code and VASP agreed within 0.05 eV on a centre and 1 point on a share nine times in ten, but another choice of orbitals often changes a share by 10 to 60% of itself, and typically moves a centre by 0.1 eV, or by 0.3 for an early metal's d and 0.7 for a metal's p."}, "notes": ["Our DFT code projects the states on free atoms' orbitals, made orthogonal by Löwdin's method, and our own script averages over energy, so counts and shares are approximate.", "A shell's centre is the mean energy of the middle 80% of its filled states, over all its element's atoms, and its marks are the means around their 10% and 90% points. Its count includes its share of the bonds, so a formally empty shell has one too.", "What a shell has below the lowest energy that is counted, as in the 2s bands of N, O and F, is left out, so its count can be short.", "Energies are from the valence-band top, and states are counted down to −12 eV. A shell may have gaps between its marks, so its centre is a mean and needn't be a level. Weight in a distant band can pull a mark far out, and the centre too.", "The shares of the highest filled and the lowest empty state are means over any states that are degenerate with them. Those within 0.3 eV can differ, since a flatter band nearby can outweigh that state.", "The rest of the states lies in shells that aren't named, such as most elements' outer s, or in no orbital, as between the atoms. Most metals' empty p shells aren't projected on, so their neighbours' counts and shares take in part of that weight.", "The remaining notes are on the crystal's structure and ground state.", "In our tests on oxides and fluorides of Cu or Ag that is beyond divalent, the gap in r²SCAN+rVV10 was typically 45 to 65% narrower than HSE06's, which may itself be too wide."], "caution": "The crystal's structure or ground state is in some doubt; see the notes after the results.", "values": {"filled_shells": {"Cu 3d": {"electrons_per_atom": 9.0, "centre_eV": -2.57, "lower_mark_eV": -5.4, "upper_mark_eV": -0.7}, "P 3p": {"electrons_per_atom": 1.0, "centre_eV": -5.34, "lower_mark_eV": -6.6, "upper_mark_eV": -2.1}, "O 2p": {"electrons_per_atom": 4.9, "centre_eV": -3.27, "lower_mark_eV": -6.8, "upper_mark_eV": -0.6}}, "shares_within_0.3_eV_of_the_valence_band_top_percent": {"O 2p": 81, "Cu 3d": 18, "the rest": 1}, "shares_within_0.3_eV_of_the_conduction_band_bottom_percent": {"O 2p": 51, "Cu 3d": 41, "P 3p": 2, "the rest": 6}, "shares_of_the_highest_filled_state_percent": {"O 2p": 83, "Cu 3d": 16, "the rest": 1}, "shares_of_the_lowest_empty_state_percent": {"O 2p": 49, "Cu 3d": 42, "P 3p": 2, "the rest": 6}}, "structure": {"cell": {"a": 5.18, "b": 9.601, "c": 5.778, "beta": 107.84}, "sites": [["Cu", "4a", 0, 0.1374, 0], ["P", "4a", 0.0962, 0.3699, 0.6467], ["O", "4a", 0.137, 0.2846, 0.8767], ["O", "4a", 0.1623, 0.2862, 0.4383], ["O", "4a", 0.3321, 0.0484, 0.0709], ["O", "4a", 0.3451, 0.4715, 0.6908]], "relaxed_in": "r²SCAN+rVV10", "starting_structure": "a calculated one from the Alexandria database"}, "ground_state": {"method": "r²SCAN+rVV10", "program": "our DFT code", "energy_above_hull_meV_per_atom": 120, "magnetic_order": "none"}, "notes_on_the_results": {"notes": ["The remaining notes are on the crystal's structure and ground state.", "The crystal's strongest bonds, judged by their lengths, formed layers before its relaxation, and now form a three-dimensional network.", "Another structure of this formula, one built by analogy with a form of AuPO₄, in space group C2/c, lies 38 meV per atom below the crystal."]}, "run_times": {"this_property": ["Our DFT code, r²SCAN+rVV10 single point with density of states (12 atoms, 294 k-points, 1,690-point k-mesh for the density of states): 47 s on 16 vCPUs (Intel Xeon)."]}}